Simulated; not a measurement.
{"formula": "Cs4SBrF", "space_group": "P2_1/m", "property": "relaxed structure and formation energy", "method": {"name": "r²SCAN+rVV10", "program": "dft"}, "notes": ["A learned potential took the relaxation's first steps, and DFT finished it. No distortion of lower symmetry was looked for, except any that an order of spins or orbitals brings, so the crystal may be unstable against one.", "The hull is built from a list of measured and predicted phases of these elements, in the same method. Most of those were relaxed by a learned potential and then loosely by DFT, which in a few left the potential's cell as it was.", "A label such as Cs1 counts that element's sites, in the structure's order.", "The formation energy is relative to bcc Cs, orthorhombic S₈, solid Br₂ and F₂ molecules.", "Our list of phases has no other structure of this formula, so none was compared.", "The gap in r²SCAN+rVV10 is typically 20 to 30% too narrow, by our tests."], "values": {"formation_energy_eV_per_atom": -1.88, "energy_above_hull_meV_per_atom": 90, "cohesive_energy_eV_per_atom": 3.1, "band_gap_eV": 2.13, "gap_is_direct": true, "least_direct_gap_eV": 2.13, "density_g_per_cm3": 3.86, "volume_Å3_per_atom": 40.67, "magnetic_order": "none", "dimensions_of_bonding": 3, "is_polar": false, "nearest_neighbours_Å": {"Cs–F": 2.68, "Cs–S": 3.34, "Cs–Br": 3.63}, "neighbours": {"Cs1": "1 F at 2.75 Å, 3 S (1 at 3.37 and 2 at 4.06 Å) and 1 Br at 3.63 Å", "Cs2": "1 F at 2.68 Å, 1 S at 3.34 Å and 3 Br (1 at 3.68 and 2 at 4.00 Å)", "Cs3": "1 F at 2.70 Å, 2 S at 3.41 and 3.48 Å, 2 Cs at 3.68 and 3.85 Å and 2 Br at 3.76 and 3.94 Å", "S": "8 Cs (6 at 3.34 to 3.48 and 2 at 4.06 Å)", "Br": "8 Cs at 3.63 to 4.00 Å", "F": "4 Cs (1 at 2.68, 2 at 2.70 and 1 at 2.75 Å)"}, "lowest_mixture_of_other_formulas": [{"formula": "Cs2S", "space_group": "Pnma", "share_of_atoms": 0.429, "formation_energy_eV_per_atom": -1.279, "structure_is_from": "the Materials Project"}, {"formula": "CsBr", "space_group": "Pm-3m", "share_of_atoms": 0.286, "formation_energy_eV_per_atom": -2.06, "structure_is_from": "the Materials Project"}, {"formula": "CsF", "space_group": "Fm-3m", "share_of_atoms": 0.286, "formation_energy_eV_per_atom": -2.919, "structure_is_from": "the Materials Project"}], "energy_above_that_mixture_meV_per_atom": 90}, "structure": {"cell": {"a": 7.989, "b": 7.534, "c": 10.049, "beta": 109.72}, "sites": [["Cs", "2e", 0.0652, 0.25, 0.4203], ["Cs", "2e", 0.073, 0.25, 0.8705], ["Cs", "4f", 0.4828, 0.0057, 0.2707], ["S", "2e", 0.7382, 0.25, 0.5622], ["Br", "2e", 0.7523, 0.25, 0.0615], ["F", "2e", 0.2715, 0.25, 0.7021]], "relaxed_in": "r²SCAN+rVV10", "before_relaxation": {"source": "a calculated one from the Alexandria database", "space_group": "P2_1/m", "cell": {"a": 8.326, "b": 7.931, "c": 10.229, "beta": 108.54}, "sites": [["Cs", "2e", 0.045, 0.25, 0.4196], ["Cs", "2e", 0.0535, 0.25, 0.8539], ["Cs", "4f", 0.497, 0.0002, 0.2805], ["S", "2e", 0.7288, 0.25, 0.5591], ["Br", "2e", 0.7627, 0.25, 0.0606], ["F", "2e", 0.2641, 0.25, 0.6925]]}}, "notes_on_the_results": {"notes": ["No moments survive from a start with parallel spins.", "The band gap is direct, at Γ. The valence bands are as high at the zone-boundary point k = (0, 0, 0.5), to within 0.01 eV. Here k is in the reciprocal axes of the conventional cell."], "on_the_method": {"known_error": "On compounds with a large volume per atom in our tests, it missed measured formation enthalpies by 0.06 eV per atom and volumes by 1.7% on average. Its competing phases and elements may have used any of our builds. Put on one zero, their energies agreed within 0.13 meV per atom in nine of ten, but about one magnetic run in fifty ended in another state."}}, "run_times": {"relaxation_and_ground_state": ["The learned potential PET-MAD, first guess at the structure, which DFT may not use (14 atoms): 16 s on 4 vCPUs (AMD EPYC).", "r²SCAN+rVV10 single point (14 atoms, 3×3×3 k-mesh, spin-polarised): 13 s on 16 vCPUs (Intel Xeon).", "r²SCAN+rVV10 relaxation, 2 runs (14 atoms): 17 s (72 k-points, 2 steps) and 24 s (3×3×3 k-mesh, 7 steps) on 16 vCPUs (Intel Xeon).", "r²SCAN+rVV10 single point with band energies, 2 runs (14 atoms, 3×3×3 k-mesh): 10 s (bands at 20 k-points) and 26 s (bands at 56 k-points) on 16 vCPUs (Intel Xeon).", "Together these used 25 vCPU-minutes."]}}